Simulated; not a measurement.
{"formula": "Ti2ReZn", "space_group": "P4/mmm", "property": "Bader charges", "method": {"name": "r²SCAN, with Bader's analysis of the density", "program": "our DFT code", "known_error": "In our tests on over 100 crystals, our DFT code's and VASP's mean charges of an element differed by 0.01 e in the median, and by about 0.3 e at most, in perchlorates, where our DFT code's match a calculation with all the electrons."}, "notes": ["A Bader charge is not an oxidation state: in a salt it's usually smaller, and in an alloy it also counts how the atoms share the space.", "Our own script averages the atoms' charges, and gives any maximum of the density on a bond between two like atoms of a non-metal or metalloid to those atoms.", "Electrons between the atoms, as in an electride, count as an atom's unless the density has a maximum there.", "The values leave out spin–orbit coupling."], "caution": "The crystal's structure or ground state is in some doubt; see the notes after the results.", "values": {"mean_charges_e": {"Ti": 1.31, "Re": -1.68, "Zn": -0.94}, "mean_basin_volumes_Å3": {"Ti": 10.2, "Re": 22.4, "Zn": 18.1}}, "structure": {"cell": {"a": 3.166, "c": 6.078}, "sites": [["Ti", "2g", 0, 0, 0.2394], ["Re", "1c", 0.5, 0.5, 0], ["Zn", "1d", 0.5, 0.5, 0.5]], "relaxed_in": "r²SCAN", "starting_structure": "a calculated one from the Open Quantum Materials Database"}, "ground_state": {"method": "r²SCAN", "program": "our DFT code", "energy_above_hull_meV_per_atom": 0, "magnetic_order": "none"}, "notes_on_the_results": {"notes": ["The remaining notes are on the crystal's structure and ground state.", "Learned potentials relaxed some other structures of this formula and put them higher, and DFT didn't calculate them, so one may still be lower."]}, "run_times": {"this_property": ["Our DFT code, r²SCAN single point with Bader charges (4 atoms, 3,388 k-points): 24 s on 4 vCPUs (Intel Xeon)."]}}